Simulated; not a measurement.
{"formula": "Cs5SbO", "space_group": "Immm", "property": "effective masses", "method": {"name": "r²SCAN+rVV10 without spin–orbit coupling or phonons, as the bare bands' conductivity masses, averaged over each edge's carriers at 300 K", "program": "The DFT code and BoltzTraP2 26.3.1", "known_error": "In our tests against HSE06 with spin–orbit coupling, r²SCAN's mean masses were 8% off for the electrons of 12 semiconductors and 13% off for the holes of nine, which were mostly too light."}, "notes": ["A carrier's mass is the harmonic mean over directions.", "The distance to the next band is the least at one k-point, among the states within 0.1 eV of the edge.", "Spin–orbit coupling on its heavy atoms can change the masses markedly.", "Coordinates of k are in the reciprocal axes of the conventional cell.", "The remaining notes are on the crystal's structure and ground state.", "Without spin–orbit coupling, a narrow gap in r²SCAN+rVV10 of a compound of Sb, Te, Hg or Tl can be too wide as well as too narrow."], "caution": "The crystal's structure or ground state is in some doubt; see the notes after the results.", "values": {"electron_mass_mₑ": 0.26, "electron_masses_by_direction_mₑ": {"along c": 0.25, "along b": 0.27, "along a": 0.27}, "electron_density_of_states_mass_mₑ": 0.25, "effective_density_of_conduction_states_at_300_K_per_cm3": 3.1e+18, "conduction_bottom_at": "Γ", "distance_to_the_next_conduction_band_eV": 1.19, "hole_mass_mₑ": 0.94, "hole_masses_by_direction_mₑ": {"along b": 0.35, "along a": 3.5, "along c": 12}, "hole_density_of_states_mass_mₑ": 3.8, "effective_density_of_valence_states_at_300_K_per_cm3": 1.9e+20, "valence_top_at": "zone-boundary point k = (0.5, 0, 0.5)", "distance_to_the_next_valence_band_eV": 0.15}, "structure": {"cell": {"a": 6.262, "b": 8.028, "c": 11.598}, "sites": [["Cs", "2a", 0, 0, 0], ["Cs", "8l", 0, 0.2478, 0.3445], ["Sb", "2d", 0.5, 0, 0.5], ["O", "2b", 0, 0.5, 0.5]], "relaxed_in": "r²SCAN+rVV10", "starting_structure": "a calculated one from the Alexandria database"}, "ground_state": {"method": "r²SCAN+rVV10", "program": "dft", "energy_above_hull_meV_per_atom": 14, "magnetic_order": "none"}, "notes_on_the_results": {"notes": ["The valence band comes within 0.02 eV of its top at Γ too.", "The remaining notes are on the crystal's structure and ground state.", "The crystal's strongest bonds, judged by their lengths, formed layers before its relaxation, and now form a three-dimensional network."]}, "run_times": {"this_property": ["r²SCAN+rVV10 single point with band energies (7 atoms, 75 k-points, bands at 38 k-points): 13 s on 4 vCPUs (Intel Xeon).", "r²SCAN+rVV10 single point with band energies, 5 runs (7 atoms, 75 k-points): from 7 s (bands at 256 k-points) to 19 s (bands at 253 k-points) on 16 vCPUs, summing to 52 s.", "BoltzTraP2, band interpolation and Boltzmann transport (7 atoms, 4 bands, 727 irreducible k-points): 15 s on 4 vCPUs (AMD EPYC).", "Together these used 16 vCPU-minutes."]}}